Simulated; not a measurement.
{"formula": "YTiO3", "space_group": "Pnma", "property": "relaxed structure and ground state", "method": {"name": "rev-vdW-DF2", "program": "VASP 6.6.1", "in_general": "The crystal is relaxed with density functional theory in VASP, a plane-wave PAW code, using rev-vdW-DF2, a nonlocal van der Waals functional, with spin. DFT starts from a learned potential's guess (PET-MAD or PET-OMat) where that lies near the starting structure, and from the starting structure too where the guess goes far. A few collinear magnetic orders are tried wherever a moment survives, and the relaxation keeps the starting symmetry unless such an order lowers it. All this is at 0 K, for perfectly ordered crystals, without zero-point energy, spin–orbit coupling or a Hubbard U. VASP gives the energies, forces and stresses, and our own optimiser moves the atoms and the cell, with the stress corrected for the finite cutoff.", "caveats": ["The ground state's runs didn't search the filling of the open d or f shell, so a state of lower energy, perhaps with a gap, may have been missed."]}, "caution": "Some of these results are doubtful; see the notes after them.", "values": {"volume_Å3_per_atom": 11.49, "density_g_per_cm3": 5.34, "formation_energy_eV_per_atom": -3.427, "band_gap_eV": 0.0, "magnetic_order": "ferromagnetic", "net_spin_moment_μB_per_formula_unit": 1.0, "largest_atomic_spin_moment_μB": 0.62}, "structure": {"cell": {"a": 5.683, "b": 7.622, "c": 5.305}, "sites": [["Y", "4c", 0.0721, 0.25, 0.4796], ["Ti", "4a", 0, 0, 0], ["O", "4c", 0.4547, 0.25, 0.6201], ["O", "8d", 0.1973, 0.5573, 0.6892]], "relaxed_in": "rev-vdW-DF2", "starting_structure": "a measured one from the Crystallography Open Database", "before_relaxation": {"space_group": "Pnma", "cell": {"a": 5.689, "b": 7.609, "c": 5.335}, "sites": [["Y", "4c", 0.0734, 0.25, 0.4789], ["Ti", "4a", 0, 0, 0], ["O", "4c", 0.4575, 0.25, 0.6209], ["O", "8d", 0.1906, 0.5582, 0.6903]]}}, "measured": ["Measured at 293 K: a = 5.689 Å, b = 7.609 Å and c = 5.335 Å (Hester et al., Acta Crystallographica B, 1997; COD 2101923). The relaxed volume is 0.5% smaller. In the measured cell, the relaxed fractional coordinates put every atom within 0.04 Å of its measured place."], "notes_on_the_results": {"notes": ["Relaxed YTiO₃: space group Pnma, 20 atoms in the primitive cell, 11.49 Å³ per atom, 5.34 g/cm³", "Neighbours: Y has 8 O at 2.23 to 2.69 Å [1 more O at 3.25 Å]. Ti has 6 O (2 at 2.03 and 4 at 2.04 Å) [TiO₆ octahedron, angles 87 to 93°]. O1 has 2 Ti at 2.03 Å and 2 Y at 2.23 and 2.30 Å. O2 has 2 Ti at 2.04 Å (145° apart) and 3 Y (1 at 2.30, 1 at 2.50 and 1 at 2.69 Å). The shortest Y–Ti distance is 3.09 Å, Y–Y 3.74 Å and Ti–Ti 3.81 Å.", "Formation energy: −3.427 eV per atom, from hcp Y (space group P6_3/mmc), ω-Ti (space group P6/mmm; rev-vdW-DF2 puts this form 11 meV per atom lower than hcp Ti) and O₂ molecules.", "Magnetism: undecided, since the lowest states are too close to rank with confidence. One has opposed spins and no net moment, and the results here are for another, which is ferromagnetic, with a net moment of 1.00 μB per formula unit (μ₀M = 0.203 T). The pairs that O bridges at over 140° are Ti–O–Ti at 3.81 Å (140°) and 3.89 Å (145°). The moments within atomic spheres, whose radii are about 0.4 of each atom's shortest bond and so grow with it, are Ti 0.62 μB.", "This is the lowest state found from 19 collinear starts. On the structure relaxed from parallel spins, rougher runs with fewer k-points give the states these energies in meV per Ti, by the share of Ti–Ti pairs that are opposed: parallel, 0; half at 3.81 Å, none at 3.89 Å and none at 5.30 Å, +3.7; all at 3.81 Å, none at 3.89 Å and none at 5.30 Å, +13.6; none at 3.81 Å, half at 3.89 Å and none at 5.30 Å, +28; all at 3.81 Å, all at 3.89 Å and none at 5.30 Å (0.2 μB on Ti), +64. With each relaxed and with the full k-points, the best other state of short period lies 10.9 meV per Ti higher. An order that turns over less often, as with two layers up and two down, or unevenly, as with one spin in four, lies closer to parallel spins, at +4.0 meV per Ti with the full k-points, but isn't counted as the best other state. The list leaves out further states, from +29 up.", "Band gap (rev-vdW-DF2): none, as the valence and conduction bands overlap, by at least 0.34 eV. The density of states at the Fermi level, averaged over about 0.1 eV, is 0.29 per eV per atom. Its spin polarisation is 98%, in favour of the majority spin. It is a half-metal: the minority spin has a gap of 3.86 eV, with the Fermi level 3.81 eV above the gap's lower edge."]}, "run_times": {"this_calculation": ["VASP, rev-vdW-DF2 single point, 25 runs: from 81 s (20 atoms, 72 k-points, light settings) to 6.4 h (80 atoms, 16 k-points, spin-polarised, light settings) on 32 vCPUs, summing to 16 h.", "The learned potential PET-OMat, finite-difference Hessian to precondition DFT's relaxation, 5 runs: from 9 s (20 atoms) to 11 s (40 atoms) on 4 vCPUs, summing to 52 s.", "VASP, rev-vdW-DF2 relaxation, 5 runs (spin-polarised): from 47 min (20 atoms, 96 k-points, 7 steps) to 5.5 h (40 atoms, 50 k-points, 9 steps) on 32 vCPUs, summing to 12 h.", "VASP, rev-vdW-DF2 single point with band energies (20 atoms, 200 k-points, bands at 460 k-points, spin-polarised): 29 min on 32 vCPUs (AMD EPYC).", "Together these used 902 vCPU-hours."]}}